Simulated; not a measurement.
{"formula": "Sc2S3", "space_group": "P-3m1", "property": "phonon spectrum", "method": {"name": "harmonic phonons by finite displacements in r²SCAN+rVV10", "program": "The DFT code for the forces and phonopy 4.13 for the interpolation, with our own scripts for the force constants and sums", "known_error": "In our tests of r²SCAN on insulators without moments, the highest optical frequency at Γ, without any longitudinal shift, was typically 1.3% from the measured one (91 crystals) and the entropy at 298 K 1.2% (62), with nine in ten within about 6 and 4%, but one soft polar mode was 30% too low."}, "notes": ["The force constants are from frozen waves at 8 distinct wavevectors, on a superlattice that is at least 14 Å across.", "The LO–TO splitting is from Born charges and ε∞ found by perturbation theory with r²SCAN.", "The optical frequencies at Γ are without the shift of the longitudinal modes.", "The sums over the modes are given whether or not the crystal survives to each temperature, and leave out anharmonicity and thermal expansion.", "An instability between the calculated wavevectors could be missed, as could a weak one to a uniform strain.", "The Debye temperature is that of a Debye spectrum with the same mean frequency, and can lie far from the usual one, which rests on the sound waves.", "The dispersion's lines are in the reciprocal axes of the conventional cell, and run from Γ up to the wave that doubles the primitive cell. A point with * is interpolated, which is least sure for the lowest branches, and can make a real mode imaginary. At ζ = 0 the longitudinal modes have their shift for that direction.", "The remaining notes are on the crystal's structure and ground state.", "The gap in r²SCAN+rVV10 is typically 20 to 30% too narrow, by our tests."], "caution": "Some of these results are doubtful; see the notes after them.", "structure": {"cell": {"a": 3.719, "c": 8.992}, "sites": [["Sc", "2d", "1/3", "2/3", 0.1885], ["S", "1a", 0, 0, 0], ["S", "2d", "1/3", "2/3", 0.6762]], "relaxed_in": "r²SCAN+rVV10", "starting_structure": "a calculated one from the Open Quantum Materials Database"}, "values": {"has_imaginary_modes": null, "highest_frequency_cm-1": 412, "optical_frequencies_at_gamma_cm-1": [85, 85, 160, 190, 190, 284, 284, 291, 291, 302, 341, 370], "highest_longitudinal_frequency_at_gamma_cm-1": 412, "frequencies_at_zone_boundary_cm-1": {"A": [17, 17, 47, 84, 84, 149, 190, 190, 285, 285, 290, 290, 305, 369, 382], "M": [114, 130, 134, 138, 167, 203, 203, 246, 265, 281, 282, 330, 330, 347, 364], "L": [115, 128, 135, 137, 164, 203, 206, 246, 265, 280, 283, 331, 332, 340, 370]}, "dispersion_cm-1": {"(ζ, 0, 0)": {"ζ = 0": [0, 0, 0, 85, 85, 160, 190, 214, 284, 291, 291, 302, 341, 370, 412], "ζ = 1/8*": [33, 52, 84, 92, 112, 154, 193, 226, 280, 284, 290, 309, 342, 359, 408], "ζ = 1/4": [76, 92, 109, 128, 142, 167, 200, 244, 261, 283, 287, 314, 331, 350, 398], "ζ = 3/8*": [108, 121, 125, 129, 161, 198, 203, 248, 259, 282, 284, 319, 326, 347, 382], "ζ = 1/2": [114, 130, 134, 138, 167, 203, 203, 246, 265, 281, 282, 330, 330, 347, 364]}, "(ζ, ζ, 0)": {"ζ = 0": [0, 0, 0, 85, 85, 160, 190, 214, 284, 291, 291, 302, 341, 370, 412], "ζ = 1/6*": [87, 112, 122, 128, 149, 169, 207, 246, 256, 287, 290, 315, 332, 346, 388], "ζ = 1/4": [120, 122, 146, 156, 166, 198, 224, 247, 253, 290, 298, 323, 326, 342, 358], "ζ = 1/3*": [127, 127, 158, 169, 169, 210, 243, 243, 246, 293, 307, 328, 328, 339, 339], "ζ = 1/2": [114, 130, 134, 138, 167, 203, 203, 246, 265, 281, 282, 330, 330, 347, 364]}, "(0, 0, ζ)": {"ζ = 0": [0, 0, 0, 85, 85, 160, 190, 190, 284, 284, 291, 291, 302, 370, 382], "ζ = 1/8*": [6, 6, 17, 85, 85, 159, 190, 190, 284, 284, 291, 291, 303, 370, 382], "ζ = 1/4*": [12, 12, 32, 85, 85, 155, 190, 190, 284, 284, 291, 291, 304, 369, 382], "ζ = 3/8*": [15, 15, 43, 84, 84, 151, 190, 190, 285, 285, 291, 291, 305, 369, 382], "ζ = 1/2": [17, 17, 47, 84, 84, 149, 190, 190, 285, 285, 290, 290, 305, 369, 382]}}, "density_of_states": {"bin_width_cm-1": 25, "percent_of_modes": [0, 1, 2, 4, 10, 11, 8, 4, 7, 7, 6, 13, 7, 12, 5, 3, 0]}, "mean_frequency_cm-1": 231, "mean_frequency_by_element_cm-1": {"Sc": 213, "S": 242}, "debye_temperature_of_the_mean_frequency_K": 443, "widest_gap_cm-1": 0, "zero_point_energy_meV_per_atom": 42.9, "vibrational_free_energy_meV_per_atom": {"50 K": 43, "100 K": 41, "200 K": 28, "298 K": 5, "600 K": -105, "1000 K": -309}, "vibrational_entropy_J_per_K_mol_atoms": {"50 K": 1.6, "100 K": 6.8, "200 K": 17.7, "298 K": 26.1, "600 K": 42.5, "1000 K": 55.0}, "isochoric_heat_capacity_J_per_K_mol_atoms": {"50 K": 3.9, "100 K": 11.5, "200 K": 19.6, "298 K": 22.2, "600 K": 24.2, "1000 K": 24.7}, "isochoric_specific_heat_at_298_K_J_per_g_K": 0.598, "mean_on_site_force_constant_N_per_m": {"Sc": 148, "S": 124}, "rms_displacement_along_one_axis_at_298_K_Å": null, "rms_displacement_along_one_axis_at_0_K_Å": null, "rms_displacement_by_axis_at_298_K_Å": null}, "measured": ["Measured on Sc2S3 (Fddd): standard entropy 24.7 J/(K·mol of atoms) (298 K).", "Measured on Sc2S3 (Fddd): standard entropy 29.5 cal/(mol K) (298 K)."], "ground_state": {"method": "r²SCAN+rVV10", "program": "dft", "energy_above_hull_meV_per_atom": 80, "magnetic_order": "none"}, "notes_on_the_results": {"notes": ["The zone's boundary is listed only where a wave doubles the cell. The softest mode there has 51% of its kinetic energy on S and 49% on Sc, and moves the atoms mostly perpendicular to c.", "The spectrum has no gap wider than 6 cm⁻¹.", "A mode at Γ or on the zone's boundary is too soft, beside the calculation's noise, to be sure of its frequency or that it's real, so the displacements are unsettled and may be far off, and the sums at 50 to 200 K are less sure than the rest.", "The remaining notes are on the crystal's structure and ground state.", "The crystal lies 80 meV per atom above another structure of this formula, one from the Materials Project in space group Fddd."]}, "run_times": {"this_property": ["r²SCAN+rVV10 single point, 7 runs (5 atoms, 288 k-points): 11 to 25 s each on 4 vCPUs (Intel Xeon), summing to 2.6 min.", "r²SCAN+rVV10 single point, 33 runs: from 5 s (10 atoms, 144 k-points) to 37 s (20 atoms, 72 k-points) on 16 vCPUs, summing to 11 min.", "r²SCAN DFPT permittivity and Born charges with their ground state (5 atoms, 144 k-points, further k-points of its own for the field's response): 21 s on 4 vCPUs (Intel Xeon).", "phonopy, phonon spectrum and thermal properties from given force constants (5 atoms): 3 s on 4 vCPUs (Intel Xeon).", "phonopy, phonon density of states from given force constants (5 atoms): 2 s on 4 vCPUs (Intel Xeon).", "phonopy, phonon dispersion from given force constants (5 atoms): 2 s on 4 vCPUs (Intel Xeon).", "Together these used 3.0 vCPU-hours."]}}